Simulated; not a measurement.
{"formula": "Mn5S6", "space_group": "C2/m", "property": "orbital make-up of the electronic states", "method": {"name": "r²SCAN, with Löwdin's projections of the states", "program": "our DFT code", "known_error": "In our tests on 61 crystals, our DFT code and VASP agreed within 0.05 eV on a centre and 1 point on a share nine times in ten, but another choice of orbitals often changes a share by 10 to 60% of itself, and typically moves a centre by 0.1 eV, or by 0.3 for an early metal's d and 0.7 for a metal's p."}, "notes": ["Our DFT code projects the states on free atoms' orbitals, made orthogonal by Löwdin's method, and our own script averages over energy, so counts and shares are approximate.", "A shell's centre is the mean energy of the middle 80% of its filled states, over all its element's atoms, and its marks are the means around their 10% and 90% points. Its count includes its share of the bonds, so a formally empty shell has one too.", "Energies are from the Fermi level, and states are counted down to −12 eV, or −17 for S 3p. A shell may have gaps between its marks, so its centre is a mean and needn't be a level. Weight in a distant band can pull a mark far out, and the centre too.", "Densities of states are of both spins, and are converged to about 5%, except beside narrow peaks and in dips. Those at the Fermi level are averaged over about 0.1 eV, so beside a steep edge they take in its tail.", "The rest of the states lies in shells that aren't named, such as most elements' outer s, or in no orbital, as between the atoms. Most metals' empty p shells aren't projected on, so their neighbours' counts and shares take in part of that weight.", "The remaining notes are on the crystal's structure and ground state.", "Without a U, r²SCAN can turn an insulating sulfide or selenide with moments into a metal, as r²SCAN did GaV₄S₈ in our tests, though most such metals had no gap in HSE06 either.", "r²SCAN can give a metal moments that are too large, or that the real one lacks, and can choose the wrong order.", "r²SCAN's large moments on Mn made several metals' volumes over 5% too large in our tests."], "caution": "The crystal's structure or ground state is in some doubt; see the notes after the results.", "values": {"filled_shells": {"Mn 3d": {"electrons_per_atom": 5.2, "centre_eV": -3.59, "lower_mark_eV": -5.2, "upper_mark_eV": -1.8}, "S 3p": {"electrons_per_atom": 5.0, "centre_eV": -3.75, "lower_mark_eV": -5.9, "upper_mark_eV": -1.3}}, "states_at_the_fermi_level_per_eV_per_atom": 0.29, "mean_states_per_eV_per_atom_in_ranges_from_the_fermi_level": {"−1.5 to 0 eV": 0.34, "−0.3 to 0 eV": 0.33, "0 to 0.3 eV": 0.33, "0 to 1.5 eV": 0.21}, "shares_at_the_fermi_level_percent": {"S 3p": 59, "Mn 3d": 37, "the rest": 4}, "states_at_the_fermi_level_per_eV_per_atom_of_its_element": {"Mn 3d": 0.23, "S 3p": 0.31}}, "structure": {"cell": {"a": 6.222, "b": 10.768, "c": 6.205, "beta": 109.96}, "sites": [["Mn", "2a", 0, 0, 0], ["Mn", "4g", 0, 0.3327, 0], ["Mn", "4h", 0, 0.1669, 0.5], ["S", "4i", 0.2418, 0, 0.7582], ["S", "8j", 0.2444, 0.1723, 0.2485]], "relaxed_in": "r²SCAN", "starting_structure": "a calculated one from the Alexandria database"}, "ground_state": {"method": "r²SCAN", "program": "our DFT code", "energy_above_hull_meV_per_atom": 31, "magnetic_order": "antiferromagnetic"}, "notes_on_the_results": {"notes": ["Within 1.5 eV of the Fermi level the density of states, per eV and atom and averaged over about 0.1 eV, is highest (0.54) at the upper end of that range. Within 1.5 eV of the Fermi level it is lowest (0.050) at +0.75 eV.", "The remaining notes are on the crystal's structure and ground state.", "In its magnetic order, a distortion strains the crystal by up to 0.6% and shifts atoms by up to 0.02 Å, which is averaged out in the structure that is given."]}, "run_times": {"this_property": ["Our DFT code, r²SCAN single point with density of states (22 atoms, 144 k-points, 770-point k-mesh for the density of states, spin-polarised): 4.2 min on 16 vCPUs (Intel Xeon)."]}}